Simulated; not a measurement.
{"formula": "TlGd(SeO4)2", "space_group": "P-3m1", "property": "electric field gradients and quadrupole couplings", "method": {"name": "r²SCAN", "program": "dft", "known_error": "In our tests on 74 crystals, none a known magnet or with a U, 83 quadrupole couplings lay typically 10% from the measured ones, but small ones can be far off, and in four salts with nearly degenerate d orbitals Fe's Mössbauer splittings were mostly 1.6 to 3 times too large."}, "notes": ["The gradients are for atoms at rest. Vzz is the tensor's principal value of largest size. A coupling is the size of eQVzz/h, for the isotope's tabulated quadrupole moment Q (Stone, IAEA, INDC(NDS)-0833, 2021). A site's number counts its element's sites in the structure's order.", "Spin–orbit coupling is left out, which can move the gradients at and beside Tl and Gd. In our tests it moved some heavy elements' by next to nothing, and Bi's in Bi₂Se₃ by over half.", "The gradient at Gd is less sure than the known error says: in our tests on three metals, Gd's was 0.4 to 1.6 times the measured one.", "We haven't compared a gradient at Tl with measurement, so the known error doesn't cover it.", "The gradients are those of the magnetic state, whose order, uneven filling of the orbitals or slight distortion can give a site a gradient or an asymmetry that the structure's symmetry forbids. Where it makes a site's atoms differ, the largest is given. An NQR line leaves out the hyperfine field of that order, which would split it.", "The remaining notes are on the crystal's structure and ground state.", "The gap in r²SCAN is typically 20 to 30% too narrow, by our tests.", "r²SCAN can choose the wrong magnetic order, or give one to a crystal that really has none."], "caution": "The crystal's structure or ground state is in some doubt; see the notes after the results.", "values": {"sites": {"Tl": {"Vzz_1e21_V_per_m2": -2.57, "asymmetry": 0.0}, "Gd": {"Vzz_1e21_V_per_m2": -3.53, "asymmetry": 0.0, "isotope": "155Gd", "quadrupole_coupling_size_MHz": 109, "highest_NQR_line_MHz": 54.3}, "Se": {"Vzz_1e21_V_per_m2": -7.22, "asymmetry": 0.0}, "O1": {"Vzz_1e21_V_per_m2": 18.5, "asymmetry": 0.0, "Vzz_axis": "along c (towards a neighbouring Se)", "isotope": "17O", "quadrupole_coupling_size_MHz": 11.4, "highest_NQR_line_MHz": 3.43}, "O2": {"Vzz_1e21_V_per_m2": 16.6, "asymmetry": 0.04, "Vzz_axis": "towards a neighbouring Se", "isotope": "17O", "quadrupole_coupling_size_MHz": 10.3, "highest_NQR_line_MHz": 3.08}}}, "structure": {"cell": {"a": 5.717, "c": 7.927}, "sites": [["Tl", "1a", 0, 0, 0], ["Gd", "1b", 0, 0, 0.5], ["Se", "2d", "1/3", "2/3", 0.2448], ["O", "2d", "1/3", "2/3", 0.0415], ["O", "6i", 0.178, 0.822, 0.3204]], "relaxed_in": "r²SCAN", "starting_structure": "a calculated one from the Open Quantum Materials Database"}, "ground_state": {"method": "r²SCAN", "program": "dft", "energy_above_hull_meV_per_atom": 3, "magnetic_order": "ferromagnetic", "kind_of_order_is_decided_in_this_method": false}, "notes_on_the_results": {"notes": ["By Löwdin's projections, O1's p orbital along the axis of Vzz holds 1.34 electrons, and the two across it 1.78 each on average; O2's p orbital along the axis of Vzz holds 1.39 electrons, and the two across it 1.80 each on average. These counts move charge from anions to cations, so they compare only between sites with like neighbours, and to about 0.03 electron. In our tests such counts followed large changes of a gradient, but not always those of about 10%.", "The remaining notes are on the crystal's structure and ground state.", "The magnetic order is undecided, since the lowest states are too close to rank with confidence.", "The gap depends on the order: in r²SCAN and on the same k-points, another state, with opposed spins and no net moment, has a gap that is 0.10 eV wider."]}, "run_times": {"this_property": ["r²SCAN single point with electric field gradients (12 atoms, 288 k-points, spin-polarised): 24 s on 16 vCPUs (Intel Xeon).", "r²SCAN single point (12 atoms, 288 k-points, spin-polarised): 30 s on 16 vCPUs (Intel Xeon).", "Together these used 14 vCPU-minutes."]}}